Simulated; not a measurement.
{"step": "Ru(C2H5)Cp(CO)2* → Ru(C2H4)Cp(CO)2* + H*", "abbreviations": {"Cp": "cyclopentadienyl, C5H5"}, "face": "Ru(10-11)", "about": "Part of a network of reactions for the thermal atomic layer deposition of Ru on itself. The slab was cut from the crystal at rev-vdW-DF2's lattice (a = 2.711, c = 4.276 Å), and is 6.5 Å thick, with its lowest 50% of atoms held. In rev-vdW-DF2 its surface energy is 10% above that of the lowest face that was tried, (0001). In rev-vdW-DF2's tests of this slab with Cl, CO and an adatom, a finer k-mesh than the energies' moved an energy of adsorption by up to 0.02 eV (1.0%), a wider cell (where the site was the same) by 0.008 eV (0.4%), and more held layers by 0.09 eV (4.8%), where the percentages are of those energies' mean size.", "method": "Plane-wave PAW DFT in our DFT code. rev-vdW-DF2 made the structures and vibrations, from starts that learned potentials proposed, and r²SCAN+rVV10, optB88-vdW and RPBE are single points on those structures. optB88-vdW is close kin to rev-vdW-DF2, so their agreement shows little, and RPBE has no dispersion, so it binds large fragments too weakly. A star marks what is adsorbed. Each fragment is alone in its cell on a clean face, where a film that grows is crowded and rough. Energies are electronic, with no zero-point energy unless they say so. The slab is Ru96, with its lowest 48 atoms held, in a cell of 1.59 nm² by 25 Å, with a dipole correction. Its k-mesh is 2×2 shifted for structures and 2×2 shifted for energies, which are extrapolated from a Gaussian smearing of 0.2 eV. Each energy had a search for lower electronic states. rev-vdW-DF2's also tested for a magnet, and the other methods have spin only where it found one. Wavenumbers are with the slab held still, so by the reduced mass the stretch of a bond to one of its atoms is too low, by up to about half where that atom is much the lighter. Reactants and products are each at their lowest found, and apart, from runs that aren't among those timed here. For a metal complex that any cycle doses, a whole silane, H2, O2, O3 and N2O, that is only among the forms in which it lands from the gas. Free molecules and solids were relaxed in rev-vdW-DF2 too, in cells and meshes of their own, and each method has one cutoff for them and the slab. Atoms count as bonded within 1.22 times the sum of their covalent radii plus 0.1 Å, and hollows of different stacking aren't told apart.", "search": "The learned potential PET-MAD began 18 scans and 40 guesses with the bonds half made, and refined the lowest, which it also tried at 24 other places. Another learned potential climbed from 32 copies of the lowest tops. A second search began from a low pose of Ru(C2H5)Cp(CO)2* that DFT had relaxed, and DFT also tried pulling that apart. DFT tried 4 of the lowest paths, and a lower one may exist. Moves between sites and conformers are taken to be faster than the step. One calculator jumped between all these structures, which is the likely cause of any warning on its trajectory's energy.", "known_errors": ["Against 15 barriers of small molecules on Ru, Rh, Ir and NiAl, derived from measurements (three are those of functionals that match molecular beams, one of them RPBE), the mean absolute error was 0.41 eV (46% of the mean size) in rev-vdW-DF2, 0.50 (55%) in r²SCAN+rVV10, 0.35 (39%) in optB88-vdW and 0.16 (18%) in RPBE. On average rev-vdW-DF2 put the 7 from the gas 0.56 eV (77%) too low, the 5 splittings on the surface 0.29 eV (31%) too low and the 3 recombinations 0.28 eV (22%) too high. In rev-vdW-DF2, 29 differences between them of over 0.2 eV (0.87 on average) were 58% off, and 86% had the right sign. So rev-vdW-DF2 missed our pass mark (0.2 eV and 25%, with differences under 50% off and 85% right in sign). RPBE met it. Trends between faces are barely tested. No measured case had a halogen, a precursor or a large ligand, or was on Mo or a silicide.", "In all 26 whole reactions that were checked against tabulated enthalpies (of metal halides, carbonyls and RuO₄), all four methods put the way from the gaseous precursor to the film too far uphill, by a mean 1.6 to 1.9 eV a molecule (47% to 57% of the mean size). Their spread doesn't show this error, and how it's shared among the steps is unknown.", "A random 162 steps were searched again on PET-MAD alone, about three times as hard and from another seed. In rev-vdW-DF2 its top was over 0.1 eV lower (about 14% of a typical barrier) in 24, and that much higher in 11. Only 10 of the lower ones were converged saddles that lead to the products, and those were at most 0.5 eV lower.", "As a test of the program alone, VASP made r²SCAN+rVV10 single points on the same structures for 1099 steps of smaller fragments without spin. Its barriers differed from our DFT code's by a mean 0.004 eV (0.6% of their mean size), and by at most 0.03."], "outcome": "The top is a saddle that was converged on DFT's forces, with a negative curvature along its mode. DFT relaxations from its two sides gave the structures before and after it. Those could stop at 0.05 eV/Å, so either may be a shelf and no true minimum.", "top_above_the_reactants_eV": {"rev-vdW-DF2": 0.76, "r²SCAN+rVV10": 0.75, "optB88-vdW": 0.74, "RPBE": 0.85, "range": "0.11 eV, 14% of their mean size (0.02 eV without RPBE)"}, "top_above_the_free_molecule_eV": {"rev-vdW-DF2": -2.84, "r²SCAN+rVV10": -3.4, "optB88-vdW": -2.54, "RPBE": 0.12, "range": "3.52 eV, 158% of their mean size (0.86 eV without RPBE)", "signs": "differ, but only by RPBE's"}, "reaction_energy_eV": {"rev-vdW-DF2": -1.69, "r²SCAN+rVV10": -1.82, "optB88-vdW": -1.71, "RPBE": -1.59, "range": "0.23 eV, 14% of their mean size (0.13 eV without RPBE)", "signs": "agree"}, "rates": {"about": "By transition-state theory, at kT/h over the highest in free energy of the top and the two sides, with no tunnelling, diffusion or count of equivalent paths. Where two fragments meet, a constant is per site, and is to be multiplied by both coverages. The adsorbate's atoms vibrate harmonically on a rigid slab, with imaginary modes and those under 50 cm⁻¹ raised to that, which understates the entropy of what is loosely bound.", "°C": [200, 300, 400], "forward": {"rev-vdW-DF2_zero_point_change_to_the_top_eV": -0.1, "rev-vdW-DF2_prefactor_over_the_top_at_300_°C_per_s": "4.5e+12", "log10_rate_constant_per_s": {"rev-vdW-DF2": [5.7, 6.9, 7.8], "r²SCAN+rVV10": [5.7, 7.0, 7.8], "optB88-vdW": [5.8, 7.1, 7.9], "RPBE": [4.6, 6.1, 7.1], "range": [1.2, 1.0, 0.8], "range_without_RPBE": [0.1, 0.2, 0.1]}}, "backward": {"rev-vdW-DF2_zero_point_change_to_the_top_eV": 0.02, "rev-vdW-DF2_prefactor_over_the_top_at_300_°C_per_s": "3.9e+12", "log10_rate_constant_per_s": {"rev-vdW-DF2": [-13.8, -9.2, -5.9], "r²SCAN+rVV10": [-15.0, -10.2, -6.8], "optB88-vdW": [-13.7, -9.1, -5.9], "RPBE": [-13.7, -9.1, -5.9], "range": [1.3, 1.1, 0.9], "range_without_RPBE": [1.3, 1.1, 0.9]}}, "from_the_gas": {"about": "Of an ideal gas that is trapped at every collision, and then either leaves or takes this step, on 15 sites a nm².", "collisions_per_site_and_s_at_10_Pa": [5100.0, 4600.0, 4300.0], "log10_chance_per_collision": {"rev-vdW-DF2": [0.0, 0.0, 0.0], "r²SCAN+rVV10": [0.0, 0.0, 0.0], "optB88-vdW": [0.0, 0.0, 0.0], "RPBE": [-7.1, -7.2, -7.2], "range": [7.1, 7.2, 7.2], "range_without_RPBE": [0.0, 0.0, 0.0]}}}, "in_rev-vdW-DF2": {"apart": {"Ru(C2H5)Cp(CO)2*": "Ru to 4 Ru; C to 1 Ru; C to 2 Ru (×2); H to 1 Ru; O to 2 Ru; C to 3 Ru; O to 1 Ru", "Ru(C2H4)Cp(CO)2*": "Ru to 4 Ru; C to 1 Ru (×6); C to 3 Ru", "H*": "H to 3 Ru"}, "along_the_path": {"before": {"eV_against_the_top_on_the_structures_mesh": -0.48, "parting_C5–H8_Å": 1.13, "bonded": "Ru to 3 Ru; C to 1 Ru; C to 2 Ru (×2); O to 1 Ru; O to 2 Ru"}, "top": {"eV_against_the_top_on_the_structures_mesh": 0.0, "parting_C5–H8_Å": 1.55, "bonded": "Ru to 3 Ru; C to 1 Ru; H to 2 Ru; C to 2 Ru (×2); O to 2 Ru (×2)"}, "after": {"eV_against_the_top_on_the_structures_mesh": -0.53, "parting_C5–H8_Å": 2.94, "bonded": "Ru to 3 Ru; C to 1 Ru; H to 2 Ru; C to 2 Ru (×2); O to 2 Ru (×2)"}}, "at_the_top": {"bonds_to_the_slab_Å": {"Ru1–Ru(s)": [2.71, 2.91, 3.01], "C5–Ru(s)": [2.29], "H8–Ru(s)": [1.7, 2.0], "C19–Ru(s)": [1.98, 2.16], "O20–Ru(s)": [2.34, 2.36], "C21–Ru(s)": [2.01, 2.04], "O22–Ru(s)": [2.21, 2.26]}, "own_bonds_Å": {"Ru1–C2": 2.23, "C2–C5": 1.52, "Ru1–C9": 2.38, "Ru1–C11": 2.3, "C9–C11": 1.43, "Ru1–C13": 2.21, "C11–C13": 1.42, "Ru1–C15": 2.21, "C13–C15": 1.44, "Ru1–C17": 2.32, "C9–C17": 1.44, "C15–C17": 1.43, "Ru1–C19": 2.06, "C19–O20": 1.28, "Ru1–C21": 2.1, "C21–O22": 1.31}, "bader_charge_e": -1.19, "bader_charges_e": {"Ru1": 0.68, "C2": -0.11, "C5": -0.16, "C9": -0.14, "C11": -0.08, "C13": -0.09, "C15": -0.1, "C17": -0.09, "C19": 0.33, "O20": -1.05, "C21": 0.23, "O22": -1.05}, "work_function_eV": {"clean": 5.2, "with_it": 4.31}, "d_band_centre_of_the_bonded_atoms_when_clean_eV": -1.38, "largest_move_of_a_slab_atom_Å": 0.12, "wavenumbers_cm-1": "862i 66 74 92 103 117 151 156 177 211 246 251 282 303 310 317 329 333 345 372 378 440 457 495 546 554 572 651 717 772 805 809 824 833 842 890 908 963 968 986 1012 1028 1039 1048 1095 1129 1153 1219 1228 1269 1325 1338 1379 1392 1397 1415 1683 2884 2921 2943 2973 3007 3123 3137 3146 3156", "structure_Å": "Ru1 0.00 0.00 2.11; C2 2.02 -0.23 3.02; H3 1.96 0.45 3.89; H4 2.03 -1.27 3.38; C5 3.32 0.09 2.30; H6 4.17 -0.36 2.83; H7 3.48 1.17 2.22; H8 3.20 -1.08 1.28; C9 -2.31 0.06 2.70; H10 -3.26 -0.03 2.16; C11 -1.63 -1.01 3.38; H12 -1.87 -2.07 3.27; C13 -0.60 -0.46 4.19; H14 0.06 -1.02 4.84; C15 -0.61 0.97 4.00; H16 0.03 1.69 4.50; C17 -1.67 1.28 3.09; H18 -1.97 2.28 2.77; C19 0.50 -1.87 1.42; O20 0.91 -2.98 1.92; C21 0.86 1.69 1.20; O22 1.67 2.65 1.56; Ru(s) -0.50 -1.76 -0.28; Ru(s) 1.26 0.33 -0.27; Ru(s) -0.81 1.93 0.09; Ru(s) 3.86 -0.08 0.08; Ru(s) 2.13 -2.23 0.04; Ru(s) 0.34 -4.28 0.05; Ru(s) 2.99 2.42 -0.27; Ru(s) 0.93 4.13 0.09"}}, "notes": ["Whatever has over nine atoms other than H is in a wider cell than the rest. Each energy is taken against its own cell's clean slab."], "doubts": ["Some of these results are doubtful; see the notes after them."], "notes_on_the_results": {"doubts": ["Ru(C2H4)Cp(CO)2* has a ligand that touches its Ru only by another atom than the usual C, which is 2.77 Å away.", "Ru(C2H4)Cp(CO)2* has a ring that lies on the slab, and holds its Ru by only one carbon, so it's well on the way to splitting."]}, "run_times": ["a search for a fragment's poses with the learned potential PET-MAD (118 atoms): 1,679 s on 16 vCPUs (Intel Xeon).", "a search for a step's saddles with the learned potential PET-MAD, 2 runs (118 atoms): 1,111 to 1,409 s each on 16 vCPUs (AMD EPYC).", "rev-vdW-DF2 search for a saddle and its ends in our DFT code, with the learned potential PET-MAD choosing the steps, 4 runs (118 atoms): 1,555 to 5,508 s each on 16 vCPUs (AMD EPYC, Intel Xeon).", "rev-vdW-DF2 relaxation of a slab in our DFT code (96 atoms): 107 s on 16 vCPUs (Intel Xeon).", "rev-vdW-DF2 single point on a slab in our DFT code, with a search for lower electronic states, 3 runs (96 to 118 atoms): 45 to 1,464 s each on 16 vCPUs (AMD EPYC, Intel Xeon).", "r²SCAN+rVV10 single point on a slab in our DFT code, with a search for lower electronic states, 2 runs (96 to 118 atoms): 410 to 422 s each on 16 vCPUs (AMD EPYC, Intel Xeon).", "optB88-vdW single point on a slab in our DFT code, with a search for lower electronic states, 2 runs (96 to 118 atoms): 58 to 149 s each on 16 vCPUs (AMD EPYC, Intel Xeon).", "RPBE single point on a slab in our DFT code, with a search for lower electronic states, 2 runs (96 to 118 atoms): 39 to 275 s each on 16 vCPUs (AMD EPYC, Intel Xeon).", "searches for saddles and their ends with a learned potential, and not DFT (118 atoms): 27 s on one shared H100.", "rev-vdW-DF2 force constants of an adsorbate by finite differences in our DFT code, 4 runs (118 atoms): 1,054 to 4,113 s each on 16 vCPUs (AMD EPYC, Intel Xeon)."]}